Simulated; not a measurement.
{"formula": "Rb2Mo3O10", "space_group": "C2/c", "property": "effective masses", "method": {"name": "r²SCAN without spin–orbit coupling or phonons, as the bare bands' conductivity masses, averaged over each edge's carriers at 300 K", "program": "The DFT code and BoltzTraP2 26.3.1"}, "notes": ["A carrier's mass is the harmonic mean over directions.", "The distance to the next band is the least at one k-point, among the states within 0.1 eV of the edge.", "A density-of-states mass gives the effective density of states at 300 K, and can lie under the conductivity mass where a band isn't parabolic.", "Values are capped at 50 mₑ. A heavier mass is only rough, and the interpolation's noise can make it far too light.", "Coordinates of k are in the reciprocal axes of the conventional cell.", "The remaining notes are on the crystal's structure and ground state.", "In a wide-gap oxide of Ti, V, Nb, Ta, Mo or W, the gap in r²SCAN is typically 0 to 15% below the measured edge of absorption, by our tests."], "caution": "Some of these results are doubtful; see the notes after them.", "values": {"electron_mass_mₑ": 11, "electron_masses_by_direction_mₑ": {"along c": 4.7, "along b": 37, "normal to the bc plane": 43}, "electron_density_of_states_mass_mₑ": 16, "effective_density_of_conduction_states_at_300_K_per_cm3": 1.6e+21, "conduction_bottom_at": "near k = (0.6, 0.12, −0.4)", "distance_to_the_next_conduction_band_eV": 0.0, "hole_mass_mₑ": 9.9, "hole_masses_by_direction_mₑ": {"at 2° from c": 4.3, "along b": 16, "at 2° from the normal to the bc plane": "over 50"}, "hole_density_of_states_mass_mₑ": 8.7, "effective_density_of_valence_states_at_300_K_per_cm3": 6.5e+20, "valence_top_at": "zone-boundary point k = (1, 0, 0)", "distance_to_the_next_valence_band_eV": 0.0}, "structure": {"cell": {"a": 14.16, "b": 8.179, "c": 9.232, "beta": 97.91}, "sites": [["Rb", "8f", 0.1815, 0.0851, 0.1592], ["Mo", "4e", 0, 0.7874, 0.25], ["Mo", "8f", 0.1079, 0.4283, 0.5227], ["O", "8f", 0.0248, 0.4205, 0.9068], ["O", "8f", 0.0517, 0.0823, 0.883], ["O", "8f", 0.1193, 0.2754, 0.6814], ["O", "8f", 0.142, 0.3103, 0.3859], ["O", "8f", 0.2002, 0.4395, 0.0817]], "relaxed_in": "r²SCAN", "starting_structure": "a calculated one from the Materials Project"}, "ground_state": {"method": "r²SCAN", "program": "dft", "energy_above_hull_meV_per_atom": 0, "magnetic_order": "none"}, "notes_on_the_results": {"notes": ["Holes, whose edge lies at the zone-boundary point k = (1, 0, 0): 4.32 mₑ at 2° from c, 15.5 along b and 180 at 2° from the normal to the bc plane, with a harmonic mean of 9.95. Their density-of-states mass, with all bands and valleys, is 8.74 mₑ. At the edge's own wavevector, the next band lies 0.20 eV lower. Among the states within 0.1 eV of the edge, that vertical distance falls to zero."], "on_the_method": {"known_error": "We have no test on bands as narrow as its electrons' and holes', whose masses depend strongly on the functional, and whose real carriers often hop as small polarons."}}, "run_times": {"this_property": ["r²SCAN single point with band energies, 5 runs (30 atoms, 18 k-points): from 14 s (bands at 33 k-points) to 66 s (bands at 320 k-points) on 16 vCPUs (AMD EPYC), summing to 3.8 min.", "r²SCAN single point with band energies (30 atoms, 18 k-points, bands at 1 k-point): 17 s on 4 vCPUs (AMD EPYC).", "BoltzTraP2, band interpolation and Boltzmann transport (30 atoms, 16 bands, 462 irreducible k-points): 8 s on 4 vCPUs (AMD EPYC).", "Together these used 62 vCPU-minutes."]}}